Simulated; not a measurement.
{"property": "binding of a point defect to a dislocation", "host": "SiC", "host_structure": "4H", "dislocation": "basal 90° Shockley partial", "burgers_vector": "1/3⟨1-100⟩, 1.78 Å long", "line": "⟨11-20⟩", "glide_plane": "(0001)", "core": "Si core", "form": "glide set, with the single-period reconstruction, which in r²SCAN lies 0.08 eV/Å above the lowest form found", "defect": "C vacancy", "series": ["Substitutes for C, and its vacancy, at the basal 90° Shockley partial (Si core; single period) in 4H-SiC, by defect", "C vacancy at the dislocations of 4H-SiC, by dislocation"], "definition": "The defect's energy in the perfect crystal less that at its best place found at the core, each over the same cell without it, so that a positive value means attraction. The defect is defined by the atoms added and removed, and may take any shape. The main value has the Fermi level at the middle of each method's own gap, and on each side the charge that HSE06 makes stable there, among those found. The cores' own bands keep their filling.", "cell": "A periodic cell of 896 atoms, 12.3 Å long along the line, has two straight dislocations of opposite sign, joined by a ribbon of single Shockley stacking fault. Each lies 19 Å from the nearest other, and the cell was strained to cancel its mean stress, except along the line. The two cores are chemically unlike. One dislocation takes the defect.", "method": "Plane-wave PAW DFT in our DFT code, at 0 K, with no vibrations or spin–orbit coupling. Every run has a cutoff of 330 eV (the middle of its fade, and below the program's default for many elements) and Gaussian smearing of 0.01 eV. r²SCAN relaxed the structures, at its own lattice. The values in HSE06 and a dielectric-dependent r²SCAN hybrid (15.1% exact exchange, which is 1/ε∞ in r²SCAN) are single points on those. Each supercell's energy follows our DFT code's search for lower electronic states, magnetic ones included. The reference is a perfect supercell of 896 atoms with the same length along the line. Forces are under 0.02 eV/Å, at the k-point (¼, ¼, ¼). Charged cells have Kumagai and Oba's correction, with r²SCAN's static permittivity (a mean of 10.0), and the two cells are aligned by the potential at the atoms farthest from the cores. A charge counts only where our own test finds its carriers bound to the defect, and not spread through the cell or along a core. A carrier that only a hybrid's own relaxation would trap is missed.", "search": "At the core the learned potential PET-MAD made 56 relaxations, from unlike sites and from random leaps. At each charge of the main search another learned potential relaxed 34 starts. In 124 more in all, a neighbour had filled the vacancy. DFT relaxed 23 structures: the lowest of those and some sites picked for their strain or bonding, and at other charges its own lowest and some with a bond opened. The perfect crystal was searched likewise, with 11 in DFT.", "known_errors": "This kind of calculation missed its small check against measurements. In Si, r²SCAN binds neutral O 44% and neutral B 90% more strongly than measured, and neutral Au 53% more weakly, though measurements average over sites. A weaker check of sites, mostly against images of nitride alloys, passed with 9 of 10: in eight cases in GaN, AlN and diamond (four from one experiment) r²SCAN puts the solute on the observed side of the core, as its size alone would, and in GaN it picks the dislocation that gathers more Al, but not the one that gathers more Mg. Binding energies in other hosts, and the charge levels, are unchecked. In 15 repeats, a cell with 1.8 times the atoms changed r²SCAN's binding by 0.025 eV (3%) on average, and by up to 0.08 eV (20%) for a charged dopant in GaAs. In 5, a longer line changed it by 0.016 eV (1%) on average. In 29 random cases, two searches from different seeds, one twice as wide and neither with exchanges of atoms, gave main values within 0.05 eV in 25. For a vacancy and an interstitial in SiC they differed by 0.6 and 0.7 eV (19 and 66%). In 6 cases the energy at some charge differed by over 0.1 eV, so the other charges and the levels are less sure. On 67 bindings in 14 semiconductors, r²SCAN in VASP differed by 0.024 eV (2%) on average, and at most by 0.18 eV (43%), for Cu in InP. That leaves out five in which VASP ended in another spin state, and those in which it gave no value. In 58 tests of r²SCAN, PBEsol and RPBE on small cells, these settings gave forces within 0.5% of those at 600 eV with the default cores.", "charge": {"at_the_core": 0, "in_the_perfect_crystal": 2}, "binding_energy_eV": {"r²SCAN": 2.87, "HSE06": 2.59, "dielectric-dependent r²SCAN hybrid": 2.77}, "agreement": "All find attraction. They span 0.28 eV, or 10% of their mean size.", "by_charge": {"+2": {"r²SCAN at the core": "2 Si at 1.58–1.95 Å from the defect's middle, 0.0 μB", "r²SCAN in the perfect crystal": "4 Si at 2.00–2.07 Å from the defect's middle, 0.0 μB", "binding_eV": {"r²SCAN": 1.72, "HSE06": 1.67}}, "+1": {"r²SCAN at the core": "3 Si at 1.48–2.06 Å from the defect's middle, 1.0 μB", "r²SCAN in the perfect crystal": "4 Si at 1.91–1.94 Å from the defect's middle, 1.0 μB", "binding_eV": {"r²SCAN": 2.33, "HSE06": 2.28}}, "0": {"r²SCAN at the core": "4 Si at 1.42–2.11 Å from the defect's middle, 0.0 μB", "r²SCAN in the perfect crystal": "4 Si at 1.82–1.86 Å from the defect's middle, 0.0 μB", "binding_eV": {"r²SCAN": 2.93, "HSE06": 2.86}}, "−1": {"r²SCAN at the core": "4 Si at 1.41–2.04 Å from the defect's middle, 1.0 μB", "r²SCAN in the perfect crystal": "4 Si at 1.52–1.87 Å from the defect's middle, 1.0 μB", "binding_eV": {"r²SCAN": 3.31, "HSE06": 3.3}}, "−2": {"r²SCAN at the core": "4 Si at 1.43–1.97 Å from the defect's middle, 0.0 μB, but not stable while the clean core is neutral, so the core itself may hold these carriers", "r²SCAN in the perfect crystal": "4 Si at 1.18–1.86 Å from the defect's middle, 0.0 μB"}}, "charge_levels": {"about": "Transitions between the charges that count, in eV above the perfect crystal's valence edge, so with no shallow, hydrogen-like ones. HSE06 has only the charges that r²SCAN makes stable in or near its gap, at the core or in the crystal. The core's are given only within the window in which the clean core stays neutral, as judged by the clean array's bands and by opening a bond to trap two carriers.", "r²SCAN": {"crystal's_gap": 2.61, "in_the_perfect_crystal": {"+2/+1": 1.23, "+1/0": 1.44, "0/−1": 2.24, "−1/−2": 2.36}, "window": [0.51, 2.07], "at_the_core": {"+2/+1": 0.61, "+1/0": 0.85, "0/−1": 1.86}, "binding_eV_with_the_Fermi_level_at_the_window's_ends": [1.72, 3.14]}, "HSE06": {"crystal's_gap": 3.14, "in_the_perfect_crystal": {"+2/+1": 1.67, "+1/0": 1.73, "0/−1": 2.73, "−1/−2": 2.74}, "window": [0.76, 2.61], "at_the_core": {"+2/+1": 1.06, "+1/0": 1.16, "0/−1": 2.29}, "binding_eV_with_the_Fermi_level_at_the_window's_ends": [1.67, 3.18]}}, "by_place": {"about": "r²SCAN's binding at each unlike place that it relaxed, with the charge 0 there and in the perfect crystal. The crystal has hexagonal and cubic sites, and the reference is the lower, so a place of the other sort includes their difference.", "columns": ["x from the core's middle (Å)", "y", "the clean site's volume (% over the crystal's)", "nearest atoms", "binding (eV)"], "rows": [[-2.0, 0.0, -0.3, "4 Si at 1.42–2.11 Å from the defect's middle", 2.93], [1.8, 0.0, 0.5, "4 Si at 1.40–2.09 Å from the defect's middle", 2.85], [-2.0, 0.0, -0.3, "4 Si at 1.70–1.95 Å from the defect's middle", 2.65], [0.4, -2.4, 12.9, "4 Si at 1.82–2.12 Å from the defect's middle", 0.67], [6.6, -10.2, 0.0, "4 Si at 1.81–1.88 Å from the defect's middle", 0.13, "between the dislocations"]]}, "structures_in_r²SCAN": {"about": "Of the main states. Atoms are given in Å from the middle of the defect, with z along the line, and at the core y normal to (0001). The crystal's nearest neighbours are 1.89 Å apart.", "clean_core": {"period_ang": 3.08, "in_6.16_ang_of_line": {"rings_of_3_4_5_or_7_atoms": {"5": 2, "7": 6}, "atoms_without_their_four_usual_neighbours": {"Si bonded to 3 C and 1 Si": 4}}, "shortest_and_longest_bonds_ang": {"Si–C": [1.84, 2.02], "Si–Si": [2.39, 2.39]}, "least_and_greatest_bond_angle_deg": [95, 134]}, "at_the_core": {"ang_from_the_core's_middle": 2.0, "side": "level with its middle", "clean_site's_Voronoi_volume_percent_over_the_crystal's": -0.3, "clean_site's_neighbours": {"Si": 4}, "electron's_potential_energy_at_the_clean_site_over_the_far_atoms'_eV": -0.14, "nearest_atoms": "4 Si at 1.42–2.11 Å from the defect's middle", "ang_off_its_site": 0.01, "host_atoms_that_moved_over_0.3_bonds": 0, "moment_added_to_the_cell_muB": 0.0, "atoms": ["Si 0.37 0.43 -1.30", "Si -1.81 0.70 -0.26", "Si 0.53 -1.86 -0.38", "Si 1.01 0.86 1.64", "C -0.42 -2.42 1.24", "C -2.54 -0.03 1.32", "Si 2.88 0.74 -0.24", "C 0.04 0.01 3.00", "C 0.59 2.44 -1.67", "C 0.59 2.64 1.39", "C -0.13 -0.06 -3.12", "C -0.51 -2.58 -1.79", "Si -0.27 3.17 -0.19", "C -2.69 -0.06 -1.73", "C -2.01 2.55 -0.20", "Si -2.31 -1.91 1.29"]}, "in_the_perfect_crystal": {"nearest_atoms": "4 Si at 2.00–2.07 Å from the defect's middle", "ang_off_its_site": 0.0, "host_atoms_that_moved_over_0.3_bonds": 0, "moment_added_to_the_cell_muB": 0.0, "charge_correction_eV": 0.28, "atoms": ["Si -0.94 0.67 -1.63", "Si -0.94 0.67 1.63", "Si 1.88 0.67 0.00", "Si 0.00 -2.07 0.00", "C 2.65 -0.01 1.54", "C -2.66 -0.01 -1.52", "C -2.66 -0.01 1.52", "C 2.65 -0.01 -1.54", "C 0.01 -0.01 -3.07", "C 0.01 -0.01 3.07", "C 0.89 -2.50 1.54", "C 0.89 -2.50 -1.54", "C -1.78 -2.50 0.00", "C -0.89 2.52 -1.53", "C -0.89 2.52 1.53", "C 1.77 2.52 0.00", "Si 0.00 3.16 0.00"]}}, "run_times": ["r²SCAN relaxation of the host alone in the dipole's cell, with a search for lower electronic states, in our DFT code (896 atoms): 529 s on 32 vCPUs (AMD EPYC).", "a search of a defect's sites and shapes, with the learned potential PET-MAD, 2 runs (896 atoms): 223 to 347 s each on 16 vCPUs (AMD EPYC, Intel Xeon).", "r²SCAN relaxation of the defect in the dipole's cell, with a search for lower electronic states, in our DFT code, 23 runs (895 atoms): 35 to 105 s each on one H100.", "relaxations with a learned potential, and not DFT, 20 runs (895 atoms): 7 to 20 s each on one shared H100.", "HSE06 single point of the defect in the dipole's cell, with a search for lower electronic states, in our DFT code, 5 runs (895 atoms): 59 to 69 s each on one H100.", "HSE06 single point of the host alone in the dipole's cell, with a search for lower electronic states, in our DFT code (896 atoms): 61 s on one H200.", "r²SCAN relaxation of carriers that the clean core traps, in the dipole's cell, with a search for lower electronic states, in our DFT code, 2 runs (896 atoms): 951 to 1,239 s each on 32 vCPUs (AMD EPYC).", "HSE06 single point of carriers that the clean core traps, in the dipole's cell, with a search for lower electronic states, in our DFT code (896 atoms): 58 s on one H100.", "dielectric-dependent r²SCAN hybrid single point of the defect in the dipole's cell, with a search for lower electronic states, in our DFT code (895 atoms): 85 s on one H100.", "dielectric-dependent r²SCAN hybrid single point of the host alone in the dipole's cell, with a search for lower electronic states, in our DFT code (896 atoms): 83 s on one H100.", "r²SCAN relaxation of the host alone in the perfect supercell, with a search for lower electronic states, in our DFT code (896 atoms): 455 s on 32 vCPUs (AMD EPYC).", "r²SCAN relaxation of the defect in the perfect supercell, with a search for lower electronic states, in our DFT code, 11 runs (895 atoms): 32 to 108 s each on one H100.", "HSE06 single point of the defect in the perfect supercell, with a search for lower electronic states, in our DFT code, 5 runs (895 atoms): 60 to 68 s each on one H100.", "HSE06 single point of the host alone in the perfect supercell, with a search for lower electronic states, in our DFT code (896 atoms): 61 s on one H200.", "dielectric-dependent r²SCAN hybrid single point of the defect in the perfect supercell, with a search for lower electronic states, in our DFT code (895 atoms): 85 s on one H100.", "dielectric-dependent r²SCAN hybrid single point of the host alone in the perfect supercell, with a search for lower electronic states, in our DFT code (896 atoms): 88 s on one H100."]}